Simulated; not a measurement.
{"series": "Core levels after adsorption of Hf(NMe2)4 on the metals, nitrides and oxides that meet in selective deposition", "what_changes": "the surface", "about": "These values are gathered from the members' own records, and the series may have further members that aren't given here. A pair of members is compared in the methods that have both. The methods disagree on it if two put it in opposite orders, each by more than any stated margin, and it's otherwise too close to tell if one is within that margin. Signs are counted likewise. A percentage is null where the mean size is within the margin. Agreement between methods doesn't show that they're right.", "quantities": [{"quantity": "Hf 4f7/2 binding energy from the Fermi level, in eV", "methods_and_checks": ["Plane-wave PAW DFT in VASP 6.6.1, as the difference of total energies with and without a core hole, corrected on a surface for the hole's periodic images. Each functional takes the same structure, which r²SCAN+rVV10 in our DFT code relaxed, mostly from a learned potential's proposal. Each element's binding energies are tied to one measured line, so the functionals' agreement on their size shows little, and it's their changes between members that test them. The runs have a frozen core, and on our test molecules r²SCAN's 2p shifts of Al, Si, P and S were on average 6 to 7% larger than all-electron PySCF's, by up to 0.6 eV, and some metals' were off by as large a share or more. A small shift whose initial- and final-state parts nearly cancel can be off by a larger one. A member with unlike atoms of an element gives the sort that its note names. Unless the quantity names an element, that atom can be of another element from one member to the next, as the one that binds comes first. Outside metals each face has its own zero, its vacuum level, so a change of binding energy between faces includes that of their potentials, and spectra wouldn't show it as it stands. Members can differ in their site and coverage, and their own records have the known errors."], "members": [{"member": "bare Ru(0001)", "note": "4f7/2 of Hf in Hf(NMe2)4, bonded to 4 N, and to Ru of the surface; its sort is unchecked against measurements", "r²SCAN": 15.11, "RPBE": 14.98, "PBEsol": 14.85}, {"member": "Ru(0001), with a quarter layer of O in hcp hollows (2×2)", "note": "4f7/2 of Hf in Hf(NMe2)4, bonded to 4 N, and to O of the surface; its sort is unchecked against measurements", "r²SCAN": 15.3, "RPBE": 15.19, "PBEsol": 15.02}, {"member": "bare Mo(110)", "note": "4f7/2 of Hf in Hf(NMe2)4, bonded to 4 N, and to Mo of the surface; its sort is unchecked against measurements", "r²SCAN": 15.11, "RPBE": 15.01, "PBEsol": 14.9}, {"member": "Mo(110), with half a layer of O in threefold hollows (2×1)", "note": "4f7/2 of Hf in Hf(NMe2)4, bonded to 4 N, and to 2 O of the surface; its own record has a doubt; its sort is unchecked against measurements", "r²SCAN": 15.92, "RPBE": 15.76, "PBEsol": 15.58}, {"member": "bare W(110)", "note": "4f7/2 of Hf in Hf(NMe2)4, bonded to 4 N; its sort is unchecked against measurements", "r²SCAN": 15.03, "RPBE": 14.94, "PBEsol": 14.83}, {"member": "bare TiN(100)", "note": "4f7/2 of Hf in Hf(NMe2)4, bonded to 4 N, and to N of the surface; its sort is unchecked against measurements", "r²SCAN": 15.95, "RPBE": 15.8, "PBEsol": 15.66}], "agreement": {"margin": 0.1, "all methods": {"on_each_member's_sign": {"agree": 6, "disagree": 0}, "on_each_pair's_order": {"agree": 11, "disagree": 0, "too_close_to_tell": 4}}, "RPBE against r²SCAN": {"on_each_member's_sign": {"agree": 6, "disagree": 0}, "on_each_pair's_order": {"agree": 11, "disagree": 0, "too_close_to_tell": 4}, "mean_difference": -0.123, "mean_absolute_difference_as_percent_of_the_mean_size": 0.8, "mean_absolute_difference_in_changes_between_members_as_percent_of_their_mean_size": 7.2}, "PBEsol against r²SCAN": {"on_each_member's_sign": {"agree": 6, "disagree": 0}, "on_each_pair's_order": {"agree": 11, "disagree": 0, "too_close_to_tell": 4}, "mean_difference": -0.263, "mean_absolute_difference_as_percent_of_the_mean_size": 1.7, "mean_absolute_difference_in_changes_between_members_as_percent_of_their_mean_size": 13.3}}}, {"quantity": "shift from free Hf(NMe2)4's Hf bonded to 4 N, in eV", "methods_and_checks": ["Plane-wave PAW DFT in VASP 6.6.1, as the difference of total energies with and without a core hole, corrected on a surface for the hole's periodic images. Each functional takes the same structure, which r²SCAN+rVV10 in our DFT code relaxed, mostly from a learned potential's proposal. Each element's binding energies are tied to one measured line, so the functionals' agreement on their size shows little, and it's their changes between members that test them. The runs have a frozen core, and on our test molecules r²SCAN's 2p shifts of Al, Si, P and S were on average 6 to 7% larger than all-electron PySCF's, by up to 0.6 eV, and some metals' were off by as large a share or more. A small shift whose initial- and final-state parts nearly cancel can be off by a larger one. A member with unlike atoms of an element gives the sort that its note names. Unless the quantity names an element, that atom can be of another element from one member to the next, as the one that binds comes first. Outside metals each face has its own zero, its vacuum level, so a change of binding energy between faces includes that of their potentials, and spectra wouldn't show it as it stands. Members can differ in their site and coverage, and their own records have the known errors."], "members": [{"member": "bare Ru(0001)", "note": "4f7/2 of Hf in Hf(NMe2)4, bonded to 4 N, and to Ru of the surface; counted from free Hf(NMe2)4's Hf bonded to 4 N; its sort is unchecked against measurements", "r²SCAN": -0.04, "RPBE": -0.16, "PBEsol": 0.11}, {"member": "Ru(0001), with a quarter layer of O in hcp hollows (2×2)", "note": "4f7/2 of Hf in Hf(NMe2)4, bonded to 4 N, and to O of the surface; counted from free Hf(NMe2)4's Hf bonded to 4 N; its sort is unchecked against measurements", "r²SCAN": 0.32, "RPBE": 0.21, "PBEsol": 0.41}, {"member": "bare Mo(110)", "note": "4f7/2 of Hf in Hf(NMe2)4, bonded to 4 N, and to Mo of the surface; counted from free Hf(NMe2)4's Hf bonded to 4 N; its sort is unchecked against measurements", "r²SCAN": -0.45, "RPBE": -0.55, "PBEsol": -0.28}, {"member": "Mo(110), with half a layer of O in threefold hollows (2×1)", "note": "4f7/2 of Hf in Hf(NMe2)4, bonded to 4 N, and to 2 O of the surface; counted from free Hf(NMe2)4's Hf bonded to 4 N; its own record has a doubt; its sort is unchecked against measurements", "r²SCAN": 0.82, "RPBE": 0.65, "PBEsol": 0.81}, {"member": "bare W(110)", "note": "4f7/2 of Hf in Hf(NMe2)4, bonded to 4 N; counted from free Hf(NMe2)4's Hf bonded to 4 N; its sort is unchecked against measurements", "r²SCAN": -0.24, "RPBE": -0.39, "PBEsol": -0.17}, {"member": "bare TiN(100)", "note": "4f7/2 of Hf in Hf(NMe2)4, bonded to 4 N, and to N of the surface; counted from free Hf(NMe2)4's Hf bonded to 4 N; its sort is unchecked against measurements", "r²SCAN": -1.53, "RPBE": -1.59, "PBEsol": -1.36}, {"member": "β-Si₃N₄(0001) with 6.0 NH₂ and 6.0 NH per nm²", "note": "4f7/2 of Hf in Hf(NMe2)4 (which has no bond to the surface), bonded to 4 N; counted from free Hf(NMe2)4's Hf bonded to 4 N; its sort is unchecked against measurements", "r²SCAN": -0.59, "HSE06": -0.59, "PBEsol": -0.62}, {"member": "hydroxylated monoclinic HfO₂(-111), with 2.3 terminal OH and 2.3 bridging OH per nm²", "note": "4f7/2 of Hf in Hf(NMe2)4, bonded to 4 N, and to 2 O of the surface; counted from free Hf(NMe2)4's Hf bonded to 4 N; its sort is unchecked against measurements", "r²SCAN": 0.75, "HSE06": 0.76, "PBEsol": 0.67}], "agreement": {"margin": 0.1, "all methods": {"on_each_member's_sign": {"agree": 7, "disagree": 1}, "on_each_pair's_order": {"agree": 27, "disagree": 0, "too_close_to_tell": 1}}, "PBEsol against r²SCAN": {"on_each_member's_sign": {"agree": 7, "disagree": 0, "too_close_to_tell": 1}, "on_each_pair's_order": {"agree": 27, "disagree": 0, "too_close_to_tell": 1}, "mean_difference": 0.0663, "mean_absolute_difference_as_percent_of_the_mean_size": 16.2, "mean_absolute_difference_in_changes_between_members_as_percent_of_their_mean_size": 12.7}, "RPBE against r²SCAN": {"on_each_member's_sign": {"agree": 5, "disagree": 0, "too_close_to_tell": 1}, "on_each_pair's_order": {"agree": 15, "disagree": 0}, "mean_difference": -0.118, "mean_absolute_difference_as_percent_of_the_mean_size": 20.9, "mean_absolute_difference_in_changes_between_members_as_percent_of_their_mean_size": 5.0}, "HSE06 against r²SCAN": {"on_each_member's_sign": {"agree": 2, "disagree": 0}, "on_each_pair's_order": {"agree": 1, "disagree": 0}, "mean_difference": 0.005, "mean_absolute_difference_as_percent_of_the_mean_size": 0.7, "mean_absolute_difference_in_changes_between_members_as_percent_of_their_mean_size": 0.7}}}, {"quantity": "N 1s binding energy from the Fermi level, in eV", "methods_and_checks": ["Plane-wave PAW DFT in VASP 6.6.1, as the difference of total energies with and without a core hole, corrected on a surface for the hole's periodic images. Each functional takes the same structure, which r²SCAN+rVV10 in our DFT code relaxed, mostly from a learned potential's proposal. Each element's binding energies are tied to one measured line, so the functionals' agreement on their size shows little, and it's their changes between members that test them. The runs have a frozen core, and on our test molecules r²SCAN's 2p shifts of Al, Si, P and S were on average 6 to 7% larger than all-electron PySCF's, by up to 0.6 eV, and some metals' were off by as large a share or more. A small shift whose initial- and final-state parts nearly cancel can be off by a larger one. A member with unlike atoms of an element gives the sort that its note names. Unless the quantity names an element, that atom can be of another element from one member to the next, as the one that binds comes first. Outside metals each face has its own zero, its vacuum level, so a change of binding energy between faces includes that of their potentials, and spectra wouldn't show it as it stands. Members can differ in their site and coverage, and their own records have the known errors."], "members": [{"member": "bare Ru(0001)", "note": "1s of N in Hf(NMe2)4, bonded to 2 C and Hf, and to Ru of the surface; its sort is unchecked against measurements", "r²SCAN": 398.69, "RPBE": 398.7, "PBEsol": 398.82}, {"member": "Ru(0001), with a quarter layer of O in hcp hollows (2×2)", "note": "1s of N in Hf(NMe2)4, bonded to 2 C and Hf, and to Ru of the surface; its sort is unchecked against measurements", "r²SCAN": 397.57, "RPBE": 397.66, "PBEsol": 397.81}, {"member": "bare Mo(110)", "note": "1s of N in Hf(NMe2)4, bonded to 2 C and Hf, and to Mo of the surface; its sort is unchecked against measurements", "r²SCAN": 398.73, "RPBE": 398.73, "PBEsol": 398.86}, {"member": "Mo(110), with half a layer of O in threefold hollows (2×1)", "note": "1s of N in Hf(NMe2)4, bonded to 2 C and Hf, and to 2 Mo of the surface; its own record has a doubt; its sort is unchecked against measurements", "r²SCAN": 398.41, "RPBE": 398.46, "PBEsol": 398.62}, {"member": "bare W(110)", "note": "1s of N in Hf(NMe2)4, bonded to 2 C and Hf, and to W of the surface; its sort is unchecked against measurements", "r²SCAN": 398.7, "RPBE": 398.74, "PBEsol": 398.87}, {"member": "bare TiN(100)", "note": "1s of N in Hf(NMe2)4, bonded to 2 C and Hf, and to Ti of the surface; the mean of 2 at 399.21 and 1 at 399.54 in r²SCAN; its own record has a doubt; its sort is unchecked against measurements. With a hole in every cell the work function is under 2 eV, so the species probably draws too many electrons.", "r²SCAN": 399.32, "RPBE": 399.25, "PBEsol": 399.34}], "agreement": {"margin": 0.1, "all methods": {"on_each_member's_sign": {"agree": 6, "disagree": 0}, "on_each_pair's_order": {"agree": 12, "disagree": 0, "too_close_to_tell": 3}}, "RPBE against r²SCAN": {"on_each_member's_sign": {"agree": 6, "disagree": 0}, "on_each_pair's_order": {"agree": 12, "disagree": 0, "too_close_to_tell": 3}, "mean_difference": 0.02, "mean_absolute_difference_as_percent_of_the_mean_size": 0.0, "mean_absolute_difference_in_changes_between_members_as_percent_of_their_mean_size": 10.1}, "PBEsol against r²SCAN": {"on_each_member's_sign": {"agree": 6, "disagree": 0}, "on_each_pair's_order": {"agree": 12, "disagree": 0, "too_close_to_tell": 3}, "mean_difference": 0.15, "mean_absolute_difference_as_percent_of_the_mean_size": 0.0, "mean_absolute_difference_in_changes_between_members_as_percent_of_their_mean_size": 14.2}}}, {"quantity": "shift from free Hf(NMe2)4's N bonded to 2 C and Hf, in eV", "methods_and_checks": ["Plane-wave PAW DFT in VASP 6.6.1, as the difference of total energies with and without a core hole, corrected on a surface for the hole's periodic images. Each functional takes the same structure, which r²SCAN+rVV10 in our DFT code relaxed, mostly from a learned potential's proposal. Each element's binding energies are tied to one measured line, so the functionals' agreement on their size shows little, and it's their changes between members that test them. The runs have a frozen core, and on our test molecules r²SCAN's 2p shifts of Al, Si, P and S were on average 6 to 7% larger than all-electron PySCF's, by up to 0.6 eV, and some metals' were off by as large a share or more. A small shift whose initial- and final-state parts nearly cancel can be off by a larger one. A member with unlike atoms of an element gives the sort that its note names. Unless the quantity names an element, that atom can be of another element from one member to the next, as the one that binds comes first. Outside metals each face has its own zero, its vacuum level, so a change of binding energy between faces includes that of their potentials, and spectra wouldn't show it as it stands. Members can differ in their site and coverage, and their own records have the known errors."], "members": [{"member": "bare Ru(0001)", "note": "1s of N in Hf(NMe2)4, bonded to 2 C and Hf, and to Ru of the surface; counted from free Hf(NMe2)4's N bonded to 2 C and Hf; its sort is unchecked against measurements", "r²SCAN": 0.78, "RPBE": 0.66, "PBEsol": 0.87}, {"member": "Ru(0001), with a quarter layer of O in hcp hollows (2×2)", "note": "1s of N in Hf(NMe2)4, bonded to 2 C and Hf, and to Ru of the surface; counted from free Hf(NMe2)4's N bonded to 2 C and Hf; its sort is unchecked against measurements", "r²SCAN": -0.18, "RPBE": -0.22, "PBEsol": -0.01}, {"member": "bare Mo(110)", "note": "1s of N in Hf(NMe2)4, bonded to 2 C and Hf, and to Mo of the surface; counted from free Hf(NMe2)4's N bonded to 2 C and Hf; its sort is unchecked against measurements", "r²SCAN": 0.4, "RPBE": 0.27, "PBEsol": 0.47}, {"member": "Mo(110), with half a layer of O in threefold hollows (2×1)", "note": "1s of N in Hf(NMe2)4, bonded to 2 C and Hf, and to 2 Mo of the surface; counted from free Hf(NMe2)4's N bonded to 2 C and Hf; its own record has a doubt; its sort is unchecked against measurements", "r²SCAN": 0.55, "RPBE": 0.46, "PBEsol": 0.64}, {"member": "bare W(110)", "note": "1s of N in Hf(NMe2)4, bonded to 2 C and Hf, and to W of the surface; counted from free Hf(NMe2)4's N bonded to 2 C and Hf; its sort is unchecked against measurements", "r²SCAN": 0.66, "RPBE": 0.52, "PBEsol": 0.66}, {"member": "bare TiN(100)", "note": "1s of N in Hf(NMe2)4, bonded to 2 C and Hf, and to Ti of the surface; the mean of 2 at -1.04 and 1 at -0.71 in r²SCAN; counted from free Hf(NMe2)4's N bonded to 2 C and Hf; its own record has a doubt; its sort is unchecked against measurements. With a hole in every cell the work function is under 2 eV, so the species probably draws too many electrons.", "r²SCAN": -0.93, "RPBE": -1.02, "PBEsol": -0.89}, {"member": "β-Si₃N₄(0001) with 6.0 NH₂ and 6.0 NH per nm²", "note": "1s of N in Hf(NMe2)4 (which has no bond to the surface), bonded to 2 C and Hf; counted from free Hf(NMe2)4's N bonded to 2 C and Hf; its sort is unchecked against measurements", "r²SCAN": -0.7, "HSE06": -0.69, "PBEsol": -0.72}, {"member": "hydroxylated monoclinic HfO₂(-111), with 2.3 terminal OH and 2.3 bridging OH per nm²", "note": "1s of N in Hf(NMe2)4, bonded to 2 C and Hf, and to Hf of the surface; counted from free Hf(NMe2)4's N bonded to 2 C and Hf; its sort is unchecked against measurements", "r²SCAN": -0.2, "HSE06": -0.16, "PBEsol": -0.2}], "agreement": {"margin": 0.1, "all methods": {"on_each_member's_sign": {"agree": 7, "disagree": 0, "too_close_to_tell": 1}, "on_each_pair's_order": {"agree": 26, "disagree": 0, "too_close_to_tell": 2}}, "PBEsol against r²SCAN": {"on_each_member's_sign": {"agree": 7, "disagree": 0, "too_close_to_tell": 1}, "on_each_pair's_order": {"agree": 26, "disagree": 0, "too_close_to_tell": 2}, "mean_difference": 0.055, "mean_absolute_difference_as_percent_of_the_mean_size": 10.9, "mean_absolute_difference_in_changes_between_members_as_percent_of_their_mean_size": 9.6}, "RPBE against r²SCAN": {"on_each_member's_sign": {"agree": 6, "disagree": 0}, "on_each_pair's_order": {"agree": 14, "disagree": 0, "too_close_to_tell": 1}, "mean_difference": -0.102, "mean_absolute_difference_as_percent_of_the_mean_size": 17.4, "mean_absolute_difference_in_changes_between_members_as_percent_of_their_mean_size": 5.8}, "HSE06 against r²SCAN": {"on_each_member's_sign": {"agree": 2, "disagree": 0}, "on_each_pair's_order": {"agree": 1, "disagree": 0}, "mean_difference": 0.025, "mean_absolute_difference_as_percent_of_the_mean_size": 5.6, "mean_absolute_difference_in_changes_between_members_as_percent_of_their_mean_size": 6.0}}}, {"quantity": "C 1s binding energy from the Fermi level, in eV", "methods_and_checks": ["Plane-wave PAW DFT in VASP 6.6.1, as the difference of total energies with and without a core hole, corrected on a surface for the hole's periodic images. Each functional takes the same structure, which r²SCAN+rVV10 in our DFT code relaxed, mostly from a learned potential's proposal. Each element's binding energies are tied to one measured line, so the functionals' agreement on their size shows little, and it's their changes between members that test them. The runs have a frozen core, and on our test molecules r²SCAN's 2p shifts of Al, Si, P and S were on average 6 to 7% larger than all-electron PySCF's, by up to 0.6 eV, and some metals' were off by as large a share or more. A small shift whose initial- and final-state parts nearly cancel can be off by a larger one. A member with unlike atoms of an element gives the sort that its note names. Unless the quantity names an element, that atom can be of another element from one member to the next, as the one that binds comes first. Outside metals each face has its own zero, its vacuum level, so a change of binding energy between faces includes that of their potentials, and spectra wouldn't show it as it stands. Members can differ in their site and coverage, and their own records have the known errors."], "members": [{"member": "bare Ru(0001)", "note": "1s of C in Hf(NMe2)4, bonded to 3 H and N; its sort is unchecked against measurements", "r²SCAN": 285.51, "RPBE": 285.44, "PBEsol": 285.37}, {"member": "Ru(0001), with a quarter layer of O in hcp hollows (2×2)", "note": "1s of C in Hf(NMe2)4, bonded to 3 H and N; its sort is unchecked against measurements", "r²SCAN": 284.98, "RPBE": 285.0, "PBEsol": 284.91}, {"member": "bare Mo(110)", "note": "1s of C in Hf(NMe2)4, bonded to 3 H and N; its own record has a doubt; its sort is unchecked against measurements. With a hole in every cell the work function is under 2 eV, so the species probably draws too many electrons.", "r²SCAN": 286.59, "RPBE": 286.46, "PBEsol": 286.43}, {"member": "Mo(110), with half a layer of O in threefold hollows (2×1)", "note": "1s of C in Hf(NMe2)4, bonded to 3 H and N; its own record has a doubt; its sort is unchecked against measurements. With a hole in every cell the work function is under 2 eV, so the species probably draws too many electrons.", "r²SCAN": 286.19, "RPBE": 286.16, "PBEsol": 286.12}, {"member": "bare W(110)", "note": "1s of C in Hf(NMe2)4, bonded to 3 H and N; its own record has a doubt; its sort is unchecked against measurements. With a hole in every cell the work function is under 2 eV, so the species probably draws too many electrons.", "r²SCAN": 286.49, "RPBE": 286.4, "PBEsol": 286.38}, {"member": "bare TiN(100)", "note": "1s of C in Hf(NMe2)4, bonded to 3 H and N; its own record has a doubt; its sort is unchecked against measurements. With a hole in every cell the work function is under 2 eV, so the species probably draws too many electrons.", "r²SCAN": 286.67, "RPBE": 286.55, "PBEsol": 286.44}], "agreement": {"margin": 0.1, "all methods": {"on_each_member's_sign": {"agree": 6, "disagree": 0}, "on_each_pair's_order": {"agree": 12, "disagree": 0, "too_close_to_tell": 3}}, "RPBE against r²SCAN": {"on_each_member's_sign": {"agree": 6, "disagree": 0}, "on_each_pair's_order": {"agree": 13, "disagree": 0, "too_close_to_tell": 2}, "mean_difference": -0.07, "mean_absolute_difference_as_percent_of_the_mean_size": 0.0, "mean_absolute_difference_in_changes_between_members_as_percent_of_their_mean_size": 8.7}, "PBEsol against r²SCAN": {"on_each_member's_sign": {"agree": 6, "disagree": 0}, "on_each_pair's_order": {"agree": 12, "disagree": 0, "too_close_to_tell": 3}, "mean_difference": -0.13, "mean_absolute_difference_as_percent_of_the_mean_size": 0.0, "mean_absolute_difference_in_changes_between_members_as_percent_of_their_mean_size": 9.2}}}, {"quantity": "shift from free Hf(NMe2)4's C bonded to 3 H and N, in eV", "methods_and_checks": ["Plane-wave PAW DFT in VASP 6.6.1, as the difference of total energies with and without a core hole, corrected on a surface for the hole's periodic images. Each functional takes the same structure, which r²SCAN+rVV10 in our DFT code relaxed, mostly from a learned potential's proposal. Each element's binding energies are tied to one measured line, so the functionals' agreement on their size shows little, and it's their changes between members that test them. The runs have a frozen core, and on our test molecules r²SCAN's 2p shifts of Al, Si, P and S were on average 6 to 7% larger than all-electron PySCF's, by up to 0.6 eV, and some metals' were off by as large a share or more. A small shift whose initial- and final-state parts nearly cancel can be off by a larger one. A member with unlike atoms of an element gives the sort that its note names. Unless the quantity names an element, that atom can be of another element from one member to the next, as the one that binds comes first. Outside metals each face has its own zero, its vacuum level, so a change of binding energy between faces includes that of their potentials, and spectra wouldn't show it as it stands. Members can differ in their site and coverage, and their own records have the known errors."], "members": [{"member": "bare Ru(0001)", "note": "1s of C in Hf(NMe2)4, bonded to 3 H and N; counted from free Hf(NMe2)4's C bonded to 3 H and N (the mean of 8 such atoms, at 290.92 eV in r²SCAN, which lie from 290.85 to 290.98); its sort is unchecked against measurements", "r²SCAN": -0.36, "RPBE": -0.53, "PBEsol": -0.34}, {"member": "Ru(0001), with a quarter layer of O in hcp hollows (2×2)", "note": "1s of C in Hf(NMe2)4, bonded to 3 H and N; counted from free Hf(NMe2)4's C bonded to 3 H and N (the mean of 8 such atoms, at 290.92 eV in r²SCAN, which lie from 290.85 to 290.98); its sort is unchecked against measurements", "r²SCAN": -0.73, "RPBE": -0.83, "PBEsol": -0.67}, {"member": "bare Mo(110)", "note": "1s of C in Hf(NMe2)4, bonded to 3 H and N; counted from free Hf(NMe2)4's C bonded to 3 H and N (the mean of 8 such atoms, at 290.92 eV in r²SCAN, which lie from 290.85 to 290.98); its own record has a doubt; its sort is unchecked against measurements. With a hole in every cell the work function is under 2 eV, so the species probably draws too many electrons.", "r²SCAN": 0.31, "RPBE": 0.06, "PBEsol": 0.28}, {"member": "Mo(110), with half a layer of O in threefold hollows (2×1)", "note": "1s of C in Hf(NMe2)4, bonded to 3 H and N; counted from free Hf(NMe2)4's C bonded to 3 H and N (the mean of 8 such atoms, at 290.92 eV in r²SCAN, which lie from 290.85 to 290.98); its own record has a doubt; its sort is unchecked against measurements. With a hole in every cell the work function is under 2 eV, so the species probably draws too many electrons.", "r²SCAN": 0.37, "RPBE": 0.22, "PBEsol": 0.39}, {"member": "bare W(110)", "note": "1s of C in Hf(NMe2)4, bonded to 3 H and N; counted from free Hf(NMe2)4's C bonded to 3 H and N (the mean of 8 such atoms, at 290.92 eV in r²SCAN, which lie from 290.85 to 290.98); its own record has a doubt; its sort is unchecked against measurements. With a hole in every cell the work function is under 2 eV, so the species probably draws too many electrons.", "r²SCAN": 0.49, "RPBE": 0.24, "PBEsol": 0.4}, {"member": "bare TiN(100)", "note": "1s of C in Hf(NMe2)4, bonded to 3 H and N; counted from free Hf(NMe2)4's C bonded to 3 H and N (the mean of 8 such atoms, at 290.92 eV in r²SCAN, which lie from 290.85 to 290.98); its own record has a doubt; its sort is unchecked against measurements. With a hole in every cell the work function is under 2 eV, so the species probably draws too many electrons.", "r²SCAN": -1.54, "RPBE": -1.67, "PBEsol": -1.54}, {"member": "β-Si₃N₄(0001) with 6.0 NH₂ and 6.0 NH per nm²", "note": "1s of C in Hf(NMe2)4 (which has no bond to the surface), bonded to 3 H and N; counted from free Hf(NMe2)4's C bonded to 3 H and N (the mean of 8 such atoms, at 290.92 eV in r²SCAN, which lie from 290.85 to 290.98); its sort is unchecked against measurements", "r²SCAN": -0.62, "HSE06": -0.62, "PBEsol": -0.65}, {"member": "hydroxylated monoclinic HfO₂(-111), with 2.3 terminal OH and 2.3 bridging OH per nm²", "note": "1s of C in Hf(NMe2)4, bonded to 3 H and N; counted from free Hf(NMe2)4's C bonded to 3 H and N (the mean of 8 such atoms, at 290.92 eV in r²SCAN, which lie from 290.85 to 290.98); its sort is unchecked against measurements", "r²SCAN": -0.7, "HSE06": -0.71, "PBEsol": -0.7}], "agreement": {"margin": 0.1, "all methods": {"on_each_member's_sign": {"agree": 7, "disagree": 0, "too_close_to_tell": 1}, "on_each_pair's_order": {"agree": 23, "disagree": 0, "too_close_to_tell": 5}}, "PBEsol against r²SCAN": {"on_each_member's_sign": {"agree": 8, "disagree": 0}, "on_each_pair's_order": {"agree": 23, "disagree": 0, "too_close_to_tell": 5}, "mean_difference": -0.00625, "mean_absolute_difference_as_percent_of_the_mean_size": 4.9, "mean_absolute_difference_in_changes_between_members_as_percent_of_their_mean_size": 6.3}, "RPBE against r²SCAN": {"on_each_member's_sign": {"agree": 5, "disagree": 0, "too_close_to_tell": 1}, "on_each_pair's_order": {"agree": 13, "disagree": 0, "too_close_to_tell": 2}, "mean_difference": -0.175, "mean_absolute_difference_as_percent_of_the_mean_size": 27.6, "mean_absolute_difference_in_changes_between_members_as_percent_of_their_mean_size": 8.0}, "HSE06 against r²SCAN": {"on_each_member's_sign": {"agree": 2, "disagree": 0}, "on_each_pair's_order": {"agree": 0, "disagree": 0, "too_close_to_tell": 1}, "mean_difference": -0.005, "mean_absolute_difference_as_percent_of_the_mean_size": 0.8, "mean_absolute_difference_in_changes_between_members_as_percent_of_their_mean_size": null}}}, {"quantity": "shift from the substrate's own line, of a surface atom that the species has changed, in eV", "methods_and_checks": ["Plane-wave PAW DFT in VASP 6.6.1, as the difference of total energies with and without a core hole, corrected on a surface for the hole's periodic images. Each functional takes the same structure, which r²SCAN+rVV10 in our DFT code relaxed, mostly from a learned potential's proposal. Each element's binding energies are tied to one measured line, so the functionals' agreement on their size shows little, and it's their changes between members that test them. The runs have a frozen core, and on our test molecules r²SCAN's 2p shifts of Al, Si, P and S were on average 6 to 7% larger than all-electron PySCF's, by up to 0.6 eV, and some metals' were off by as large a share or more. A small shift whose initial- and final-state parts nearly cancel can be off by a larger one. A member with unlike atoms of an element gives the sort that its note names. Unless the quantity names an element, that atom can be of another element from one member to the next, as the one that binds comes first. Outside metals each face has its own zero, its vacuum level, so a change of binding energy between faces includes that of their potentials, and spectra wouldn't show it as it stands. Members can differ in their site and coverage, and their own records have the known errors."], "members": [{"member": "bare Ru(0001)", "note": "3d5/2 of surface Ru bonded to 9 Ru, and to N of the species; its sort is unchecked against measurements", "r²SCAN": -0.21, "RPBE": -0.21, "PBEsol": -0.18}, {"member": "Ru(0001), with a quarter layer of O in hcp hollows (2×2)", "note": "3d5/2 of surface Ru bonded to 9 Ru, and to N of the species; its sort is unchecked against measurements", "r²SCAN": -0.33, "RPBE": -0.3, "PBEsol": -0.27}, {"member": "bare Mo(110)", "note": "3d5/2 of surface Mo bonded to 10 Mo, and to N and Hf of the species; its sort is unchecked against measurements", "r²SCAN": -0.18, "RPBE": -0.2, "PBEsol": -0.19}, {"member": "Mo(110), with half a layer of O in threefold hollows (2×1)", "note": "3d5/2 of surface Mo bonded to O and 10 Mo, and to N of the species; its own record has a doubt; its sort is unchecked against measurements", "r²SCAN": 0.2, "RPBE": 0.15, "PBEsol": 0.16}, {"member": "bare W(110)", "note": "4f7/2 of surface W bonded to 10 W, and to N of the species; its sort is unchecked against measurements", "r²SCAN": -0.13, "RPBE": -0.12, "PBEsol": -0.11}, {"member": "bare TiN(100)", "note": "2p3/2 of surface Ti bonded to 5 N, and to N of the species; the mean of 1 at -0.10 and 2 at 0.19 in r²SCAN; its sort is unchecked against measurements", "r²SCAN": 0.09, "RPBE": 0.06, "PBEsol": 0.06}, {"member": "hydroxylated monoclinic HfO₂(-111), with 2.3 terminal OH and 2.3 bridging OH per nm²", "note": "4f7/2 of surface Hf bonded to 6 O, and to N of the species; its sort is unchecked against measurements", "r²SCAN": -0.04, "HSE06": -0.02, "PBEsol": -0.06}], "agreement": {"margin": 0.1, "all methods": {"on_each_member's_sign": {"agree": 5, "disagree": 0, "too_close_to_tell": 2}, "on_each_pair's_order": {"agree": 14, "disagree": 0, "too_close_to_tell": 7}}, "PBEsol against r²SCAN": {"on_each_member's_sign": {"agree": 5, "disagree": 0, "too_close_to_tell": 2}, "on_each_pair's_order": {"agree": 14, "disagree": 0, "too_close_to_tell": 7}, "mean_difference": 0.00143, "mean_absolute_difference_as_percent_of_the_mean_size": 17.8, "mean_absolute_difference_in_changes_between_members_as_percent_of_their_mean_size": 19.7}, "RPBE against r²SCAN": {"on_each_member's_sign": {"agree": 5, "disagree": 0, "too_close_to_tell": 1}, "on_each_pair's_order": {"agree": 9, "disagree": 0, "too_close_to_tell": 6}, "mean_difference": -0.01, "mean_absolute_difference_as_percent_of_the_mean_size": 12.3, "mean_absolute_difference_in_changes_between_members_as_percent_of_their_mean_size": 15.0}}}, {"quantity": "Hf 4f7/2 binding energy from the clean face's vacuum level, in eV", "methods_and_checks": ["Plane-wave PAW DFT in VASP 6.6.1, as the difference of total energies with and without a core hole, corrected on a surface for the hole's periodic images. Each functional takes the same structure, which r²SCAN+rVV10 in our DFT code relaxed, mostly from a learned potential's proposal. Each element's binding energies are tied to one measured line, so the functionals' agreement on their size shows little, and it's their changes between members that test them. The runs have a frozen core, and on our test molecules r²SCAN's 2p shifts of Al, Si, P and S were on average 6 to 7% larger than all-electron PySCF's, by up to 0.6 eV, and some metals' were off by as large a share or more. A small shift whose initial- and final-state parts nearly cancel can be off by a larger one. A member with unlike atoms of an element gives the sort that its note names. Unless the quantity names an element, that atom can be of another element from one member to the next, as the one that binds comes first. Outside metals each face has its own zero, its vacuum level, so a change of binding energy between faces includes that of their potentials, and spectra wouldn't show it as it stands. Members can differ in their site and coverage, and their own records have the known errors."], "members": [{"member": "β-Si₃N₄(0001) with 6.0 NH₂ and 6.0 NH per nm²", "note": "4f7/2 of Hf in Hf(NMe2)4 (which has no bond to the surface), bonded to 4 N; its sort is unchecked against measurements", "r²SCAN": 19.61, "HSE06": 19.6, "PBEsol": 19.3}, {"member": "hydroxylated monoclinic HfO₂(-111), with 2.3 terminal OH and 2.3 bridging OH per nm²", "note": "4f7/2 of Hf in Hf(NMe2)4, bonded to 4 N, and to 2 O of the surface; its sort is unchecked against measurements", "r²SCAN": 20.94, "HSE06": 20.95, "PBEsol": 20.59}], "agreement": {"margin": 0.1, "all methods": {"on_each_member's_sign": {"agree": 2, "disagree": 0}, "on_each_pair's_order": {"agree": 1, "disagree": 0}}, "HSE06 against r²SCAN": {"on_each_member's_sign": {"agree": 2, "disagree": 0}, "on_each_pair's_order": {"agree": 1, "disagree": 0}, "mean_difference": 0.0, "mean_absolute_difference_as_percent_of_the_mean_size": 0.0, "mean_absolute_difference_in_changes_between_members_as_percent_of_their_mean_size": 1.5}, "PBEsol against r²SCAN": {"on_each_member's_sign": {"agree": 2, "disagree": 0}, "on_each_pair's_order": {"agree": 1, "disagree": 0}, "mean_difference": -0.33, "mean_absolute_difference_as_percent_of_the_mean_size": 1.6, "mean_absolute_difference_in_changes_between_members_as_percent_of_their_mean_size": 3.0}}}, {"quantity": "N 1s binding energy from the clean face's vacuum level, in eV", "methods_and_checks": ["Plane-wave PAW DFT in VASP 6.6.1, as the difference of total energies with and without a core hole, corrected on a surface for the hole's periodic images. Each functional takes the same structure, which r²SCAN+rVV10 in our DFT code relaxed, mostly from a learned potential's proposal. Each element's binding energies are tied to one measured line, so the functionals' agreement on their size shows little, and it's their changes between members that test them. The runs have a frozen core, and on our test molecules r²SCAN's 2p shifts of Al, Si, P and S were on average 6 to 7% larger than all-electron PySCF's, by up to 0.6 eV, and some metals' were off by as large a share or more. A small shift whose initial- and final-state parts nearly cancel can be off by a larger one. A member with unlike atoms of an element gives the sort that its note names. Unless the quantity names an element, that atom can be of another element from one member to the next, as the one that binds comes first. Outside metals each face has its own zero, its vacuum level, so a change of binding energy between faces includes that of their potentials, and spectra wouldn't show it as it stands. Members can differ in their site and coverage, and their own records have the known errors."], "members": [{"member": "β-Si₃N₄(0001) with 6.0 NH₂ and 6.0 NH per nm²", "note": "1s of N in Hf(NMe2)4 (which has no bond to the surface), bonded to 2 C and Hf; its sort is unchecked against measurements", "r²SCAN": 402.26, "HSE06": 402.31, "PBEsol": 402.41}, {"member": "hydroxylated monoclinic HfO₂(-111), with 2.3 terminal OH and 2.3 bridging OH per nm²", "note": "1s of N in Hf(NMe2)4, bonded to 2 C and Hf, and to Hf of the surface; its sort is unchecked against measurements", "r²SCAN": 402.76, "HSE06": 402.84, "PBEsol": 402.93}], "agreement": {"margin": 0.1, "all methods": {"on_each_member's_sign": {"agree": 2, "disagree": 0}, "on_each_pair's_order": {"agree": 1, "disagree": 0}}, "HSE06 against r²SCAN": {"on_each_member's_sign": {"agree": 2, "disagree": 0}, "on_each_pair's_order": {"agree": 1, "disagree": 0}, "mean_difference": 0.065, "mean_absolute_difference_as_percent_of_the_mean_size": 0.0, "mean_absolute_difference_in_changes_between_members_as_percent_of_their_mean_size": 6.0}, "PBEsol against r²SCAN": {"on_each_member's_sign": {"agree": 2, "disagree": 0}, "on_each_pair's_order": {"agree": 1, "disagree": 0}, "mean_difference": 0.16, "mean_absolute_difference_as_percent_of_the_mean_size": 0.0, "mean_absolute_difference_in_changes_between_members_as_percent_of_their_mean_size": 4.0}}}, {"quantity": "C 1s binding energy from the clean face's vacuum level, in eV", "methods_and_checks": ["Plane-wave PAW DFT in VASP 6.6.1, as the difference of total energies with and without a core hole, corrected on a surface for the hole's periodic images. Each functional takes the same structure, which r²SCAN+rVV10 in our DFT code relaxed, mostly from a learned potential's proposal. Each element's binding energies are tied to one measured line, so the functionals' agreement on their size shows little, and it's their changes between members that test them. The runs have a frozen core, and on our test molecules r²SCAN's 2p shifts of Al, Si, P and S were on average 6 to 7% larger than all-electron PySCF's, by up to 0.6 eV, and some metals' were off by as large a share or more. A small shift whose initial- and final-state parts nearly cancel can be off by a larger one. A member with unlike atoms of an element gives the sort that its note names. Unless the quantity names an element, that atom can be of another element from one member to the next, as the one that binds comes first. Outside metals each face has its own zero, its vacuum level, so a change of binding energy between faces includes that of their potentials, and spectra wouldn't show it as it stands. Members can differ in their site and coverage, and their own records have the known errors."], "members": [{"member": "β-Si₃N₄(0001) with 6.0 NH₂ and 6.0 NH per nm²", "note": "1s of C in Hf(NMe2)4 (which has no bond to the surface), bonded to 3 H and N; its sort is unchecked against measurements", "r²SCAN": 290.29, "HSE06": 290.32, "PBEsol": 290.24}, {"member": "hydroxylated monoclinic HfO₂(-111), with 2.3 terminal OH and 2.3 bridging OH per nm²", "note": "1s of C in Hf(NMe2)4, bonded to 3 H and N; its sort is unchecked against measurements", "r²SCAN": 290.22, "HSE06": 290.23, "PBEsol": 290.2}], "agreement": {"margin": 0.1, "all methods": {"on_each_member's_sign": {"agree": 2, "disagree": 0}, "on_each_pair's_order": {"agree": 0, "disagree": 0, "too_close_to_tell": 1}}, "HSE06 against r²SCAN": {"on_each_member's_sign": {"agree": 2, "disagree": 0}, "on_each_pair's_order": {"agree": 0, "disagree": 0, "too_close_to_tell": 1}, "mean_difference": 0.02, "mean_absolute_difference_as_percent_of_the_mean_size": 0.0, "mean_absolute_difference_in_changes_between_members_as_percent_of_their_mean_size": null}, "PBEsol against r²SCAN": {"on_each_member's_sign": {"agree": 2, "disagree": 0}, "on_each_pair's_order": {"agree": 0, "disagree": 0, "too_close_to_tell": 1}, "mean_difference": -0.035, "mean_absolute_difference_as_percent_of_the_mean_size": 0.0, "mean_absolute_difference_in_changes_between_members_as_percent_of_their_mean_size": null}}}]}